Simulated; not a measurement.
{"formula": "LaPd2As2", "space_group": "I4/mmm", "property": "relaxed structure and ground state", "method": {"name": "MS2", "program": "VASP 6.6.1", "in_general": "The crystal is relaxed with density functional theory in VASP, a plane-wave PAW code, using MS2, a meta-GGA functional, with spin. DFT starts from a learned potential's guess (PET-MAD or PET-OMat) where that lies near the starting structure, and from the starting structure too where the guess goes far. A few collinear magnetic orders are tried wherever a moment survives, and the relaxation keeps the starting symmetry unless such an order lowers it. All this is at 0 K, for perfectly ordered crystals, without zero-point energy, spin–orbit coupling, a Hubbard U or long-range dispersion forces. VASP gives the energies, forces and stresses, and our own optimiser moves the atoms and the cell, with the stress corrected for the finite cutoff. In our tests, runs on one structure settled in states up to 0.17 eV per atom apart, and volumes were up to 8% too small."}, "values": {"volume_Å3_per_atom": 19.03, "density_g_per_cm3": 8.75, "formation_energy_eV_per_atom": -0.962, "band_gap_eV": 0.0, "magnetic_order": "none"}, "structure": {"cell": {"a": 4.289, "c": 10.343}, "sites": [["La", "2a", 0, 0, 0], ["Pd", "4d", 0, 0.5, 0.25], ["As", "4e", 0, 0, 0.3788]], "relaxed_in": "MS2", "starting_structure": "a calculated one from the Materials Project", "before_relaxation": {"space_group": "I4/mmm", "cell": {"a": 4.33, "c": 10.443}, "sites": [["La", "2a", 0, 0, 0], ["Pd", "4d", 0, 0.5, 0.25], ["As", "4e", 0, 0, 0.3796]]}}, "notes_on_the_results": {"notes": ["Relaxed LaPd₂As₂: space group I4/mmm, 5 atoms in the primitive cell, 19.03 Å³ per atom, 8.75 g/cm³", "Neighbours: La has 8 As at 3.28 Å and 8 Pd at 3.36 Å [2 more As at 3.92 Å]. Pd has 4 As at 2.52 Å, 4 Pd at 3.03 Å and 4 La at 3.36 Å [PdAs₄ tetrahedron, angles 106 to 116°]. As has 1 As at 2.51 Å, 4 Pd at 2.52 Å and 4 La at 3.28 Å.", "Formation energy: −0.962 eV per atom, from double hcp La (space group P6_3/mmc), fcc Pd (space group Fm-3m, ferromagnetic in MS2, unlike the real metal) and grey As (space group R-3m).", "Magnetism: no moments. No lower state came from starting with parallel spins.", "Band gap (MS2): none, so it is a metal. The density of states at the Fermi level, averaged over about 0.1 eV, is 0.30 per eV per atom."]}, "run_times": {"this_calculation": ["VASP, MS2 single point, 4 runs (5 atoms): from 51 s (75 k-points, spin-polarised, light settings) to 16 min (512 k-points) on 4 vCPUs, summing to 21 min.", "The learned potential PET-OMat, finite-difference Hessian to precondition DFT's relaxation (5 atoms): 11 s on 4 vCPUs (AMD EPYC).", "VASP, MS2 relaxation (5 atoms, 200 k-points, 3 steps): 6.4 min on 4 vCPUs (AMD EPYC).", "VASP, MS2 single point with band energies (5 atoms, 512 k-points, bands at 128 k-points): 21 min on 16 vCPUs (AMD EPYC).", "Together these used 7.4 vCPU-hours."]}}